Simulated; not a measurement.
{"formula": "C14H10N6O4Zn", "space_group": "Cc", "property": "Bader charges", "method": {"name": "r²SCAN+rVV10, with Bader's analysis of the density", "program": "our DFT code", "known_error": "In our tests on over 100 crystals, our DFT code's and VASP's mean charges of an element differed by 0.01 e in the median, and by about 0.3 e at most, in perchlorates, where our DFT code's match a calculation with all the electrons."}, "notes": ["Sites are numbered by element in the order of the structure's list, and are given only where an element's atoms differ by 0.05 e or more.", "A Bader charge is not an oxidation state: in a salt it's usually smaller, and in an alloy it also counts how the atoms share the space.", "Our own script averages the atoms' charges, and gives any maximum of the density on a bond between two like atoms of a non-metal or metalloid to those atoms.", "The remaining notes are on the crystal's structure and ground state.", "The gap in r²SCAN+rVV10 is typically 20 to 30% too narrow, by our tests."], "values": {"mean_charges_e": {"Zn": 1.39, "C": 0.36, "O": -1.25, "N": -0.54, "H": 0.18}, "charges_of_unlike_sites_e": {"C1": -0.01, "C2": 1.74, "C3": 0.01, "C4": -0.01, "C5": 0.41, "C6": -0.02, "C7": 0.4, "C8": 0.01, "C9": 0.02, "C10": 0.42, "C11": -0.02, "C12": 0.42, "C13": 1.73, "C14": -0.01, "N1": -0.72, "N2": -0.05, "N3": -0.84, "N4": -0.84, "N5": -0.04, "N6": -0.72, "H1": 0.08, "H2": 0.05, "H3": 0.09, "H4": 0.06, "H5": 0.56, "H6": 0.08, "H7": 0.1, "H8": 0.56, "H9": 0.11, "H10": 0.06}, "mean_basin_volumes_Å3": {"Zn": 9.1, "C": 10.4, "O": 15.8, "N": 12.6, "H": 5.6}}, "structure": {"cell": {"a": 14.272, "b": 12.261, "c": 9.105, "beta": 108.39}, "sites": [["Zn", "4a", 0.0001, 0.1264, 0.0019], ["C", "4a", 0.0033, 0.3973, 0.1911], ["C", "4a", 0.0413, 0.0408, 0.3085], ["C", "4a", 0.0851, 0.2485, 0.6831], ["C", "4a", 0.1258, 0.3015, 0.5843], ["C", "4a", 0.1334, 0.2615, 0.8417], ["C", "4a", 0.2112, 0.3667, 0.6391], ["C", "4a", 0.2196, 0.3249, 0.8956], ["C", "4a", 0.26, 0.3797, 0.7952], ["C", "4a", 0.3184, 0.0126, 0.0885], ["C", "4a", 0.3298, 0.0911, 0.5327], ["C", "4a", 0.4012, 0.056, 0.1959], ["C", "4a", 0.4199, 0.1479, 0.5828], ["C", "4a", 0.4483, 0.4806, 0.2059], ["C", "4a", 0.4919, 0.0007, 0.7468], ["O", "4a", 0.0756, 0.0128, 0.4466], ["O", "4a", 0.0754, 0.1144, 0.2424], ["O", "4a", 0.4111, 0.4883, 0.5696], ["O", "4a", 0.4166, 0.403, 0.2681], ["N", "4a", 0.1126, 0.2233, 0.9697], ["N", "4a", 0.1799, 0.2578, 0.0943], ["N", "4a", 0.2443, 0.3185, 0.0527], ["N", "4a", 0.2689, 0.1593, 0.4273], ["N", "4a", 0.3151, 0.2504, 0.4124], ["N", "4a", 0.4058, 0.2452, 0.5052], ["H", "4a", 0.0186, 0.2006, 0.6398], ["H", "4a", 0.0542, 0.4624, 0.8315], ["H", "4a", 0.0731, 0.3543, 0.2269], ["H", "4a", 0.0906, 0.2931, 0.4608], ["H", "4a", 0.1964, 0.1481, 0.3586], ["H", "4a", 0.2401, 0.4069, 0.5563], ["H", "4a", 0.2483, 0.0549, 0.0505], ["H", "4a", 0.3046, 0.3505, 0.1377], ["H", "4a", 0.3245, 0.4308, 0.8394], ["H", "4a", 0.3969, 0.1367, 0.2421]], "relaxed_in": "r²SCAN+rVV10", "starting_structure": "a measured one from the Crystallography Open Database"}, "ground_state": {"method": "r²SCAN+rVV10", "program": "our DFT code", "energy_above_hull_meV_per_atom": 236, "magnetic_order": "none"}, "notes_on_the_results": {"notes": ["The basins leave out 8% of the cell, where the density is under 0.001 electrons per bohr³."]}, "run_times": {"this_property": ["Our DFT code, r²SCAN+rVV10 single point with Bader charges (70 atoms, 48 k-points): 55 s on 16 vCPUs (AMD EPYC)."]}}